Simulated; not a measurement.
{"formula": "TaRu3", "space_group": "P-6m2", "property": "surface energy and work function", "of": {"face": "(1 0 -1 0)", "terminations": ["TaRu, with 2 Ru at 0.79 Å beneath it as cut", "2 Ru, with TaRu at 0.80 Å beneath it as cut"]}, "method": {"name": "r²SCAN on a slab", "program": "dft", "known_error": "In our r²SCAN tests, work functions were 0.2 eV too low on average and up to 0.7 (37 faces of 16 crystals), and five elements' mean surface energies within 21% of measurement; compounds' are untested."}, "notes": ["The surface stress is rough: in our test on one face of a metal, it went from 0.8 to 1.9 N/m with the mesh and the thickness.", "The cut breaks 32.6 Ru–Ru (2.62 to 2.75 Å), 8.2 Ta–Ru (2.85 Å) and 8.2 Ta–Ta (2.75 Å) bonds per nm², for the two new faces together.", "The slab's two sides differ, so its energy and stress are their means, and any pair of numbers is in the order of the terminations.", "The slab is bare and stoichiometric. A learned potential (PET-OMat) chose its cut and starting positions, from which r²SCAN relaxed it, with its middle held. A reconstruction may have been missed, and no other thickness was tried.", "The values leave out spin–orbit coupling."], "caution": "The crystal's structure or ground state is in some doubt; see the notes after the results.", "structure": {"cell": {"a": 2.754, "c": 8.909}, "sites": [["Ta", "1a", 0, 0, 0], ["Ru", "1b", 0, 0, 0.5], ["Ru", "2h", "1/3", "2/3", 0.2661]], "relaxed_in": "r²SCAN", "starting_structure": "an ordered model of a disordered alloy, made by putting other elements into a structure from the Materials Project or the Crystallography Open Database and relaxing it with the learned potential PET-OMat", "slab": {"atoms": 28, "thickness_A": 16.7, "surface_cell": {"a": 2.75, "b": 8.91, "gamma": 90.0}}}, "values": {"mean_surface_energy_J_per_m2": 2.54, "work_function_eV": [4.51, 4.81], "mean_tensile_surface_stress_averaged_over_directions_N_per_m": 3.9, "outer_atoms_move_out_from_slab_middle_A": [{"Ta": 0.05, "Ru": -0.21}, {"Ru": -0.2}]}, "ground_state": {"method": "r²SCAN", "program": "dft", "energy_above_hull_meV_per_atom": 311, "magnetic_order": "none"}, "notes_on_the_results": {"notes": ["The remaining notes are on the crystal's structure and ground state.", "Another structure of this formula, one from the Materials Project in space group Pm-3m, lies 246 meV per atom below the crystal."]}, "run_times": {"this_property": ["The learned potential PET-OMat, first guess at the structure, which DFT may not use (4 atoms): 7 s on 4 vCPUs (Intel Xeon).", "The learned potential PET-OMat, screening and relaxations of candidate slabs, 3 runs (at most 112 atoms): from 38 s (1 face) to 2.9 min (13 faces) on 16 vCPUs, summing to 4.5 min.", "r²SCAN relaxation in a fixed cell, 2 runs (8 atoms, 196 k-points, cell with vacuum, 4 steps): 11 to 17 s each on 4 vCPUs (AMD EPYC).", "r²SCAN relaxation in a fixed cell, 3 runs (28 atoms, cell with vacuum): from 35 s (70 k-points, 5 steps) to 2.3 min (56 k-points, 7 steps) on 16 vCPUs (AMD EPYC), summing to 4.8 min.", "r²SCAN single point, 5 runs: from 12 s (4 atoms, 3,200 k-points) to 75 s (4 atoms, 3,480 k-points) on 4 vCPUs, summing to 3.1 min.", "r²SCAN single point, 3 runs (28 atoms, cell with vacuum): from 53 s (140 k-points) to 2.0 min (120 k-points) on 16 vCPUs (AMD EPYC), summing to 4.7 min.", "Together these used 4.0 vCPU-hours.", "These runs were for 5 cuts of its faces together."]}}